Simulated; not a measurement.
{"formula": "AlN", "space_group": "P4_2/mnm", "property": "point defect", "of": {"defect": "Mg on Al's site"}, "method": {"name": "r²SCAN supercell at one k-point, searched from several starting structures in PBEsol, corrected for its size, and set against HSE06's band edges", "program": "VASP 6.6.1, with our DFT code for the band edges and the permittivity, and pydefect 0.10.1 for the correction", "known_error": "Twenty-four acceptors' levels were 0.26 eV from measured ones on average, and mostly too deep, and localised holes were up to 0.8 eV too deep; formation energies were 0.5 eV off for Schottky and Frenkel pairs, nearly all in halides, and a like calculation of neutral oxygen vacancies was 0.8 eV off."}, "notes": ["Charges from +1 to −1 were calculated, in a supercell of 64 atoms whose images lie 9.7 Å apart. There, at one mean-value k-point, away from Γ, VASP relaxed eight defect structures with PBEsol, and then, with r²SCAN, the best at each charge that the defect held. A relaxation stops, often at its first step in the second functional, once it is predicted to gain under 4 meV more in the first or 8 meV in the second, and that gain is counted. One that runs out of steps may have up to 50 meV left. The size correction (after Kumagai and Oba) uses a static permittivity of 6.9 to 8.3 by axis.", "The remaining notes are on the crystal's structure and ground state.", "The gap in r²SCAN is typically 20 to 30% too narrow, by our tests."], "caution": "Some of these results are doubtful; see the notes after them.", "structure": {"cell": {"a": 5.286, "c": 3.1}, "sites": [["Al", "4f", 0.1768, 0.1768, 0], ["N", "4g", 0.1848, 0.8152, 0]], "relaxed_in": "r²SCAN", "starting_structure": "a calculated one from the Open Quantum Materials Database"}, "values": {"host_band_gap_eV": 5.2, "stable_charges": [0, -1], "further_charges_may_be_stable": true, "transition_levels": [{"charges": "0/-1", "above_valence_band_eV": 1.13, "below_conduction_band_eV": 4.07, "kind": "hole localised at the defect"}], "formation_energy_with_fermi_level_at_valence_band_top_eV": {"0": 2.16, "-1": 3.29}, "formation_energy_with_fermi_level_in_mid_gap_eV": 0.68, "growth_for_these_energies": {"favours_the_defect": "most", "chemical_potentials_from_elements_at_0_K_eV": {"Mg": -0.85, "Al": -2.17}, "in_equilibrium_with": ["N₂ gas at 1000 K and 1 bar", "solid Mg₃N₂ from the Materials Project"]}, "unpaired_electrons": {"0": 1, "-1": 0}, "capture_of_a_carrier": {"charge_before": 0, "captures": "electron", "zero_phonon_line_eV": 4.08, "relaxation_energy_eV": 0.72, "mean_phonon_energy_meV": 76, "huang_rhys_factor": 9.5, "classical_barrier_to_nonradiative_capture_eV": 3.92, "emission_peak_if_radiative_eV": 3.36, "emission_width_at_300_K_eV": 0.58}}, "measured": ["Measured on AlN (wurtzite, P63mc): defect level above the valence band 510 meV, or 0.51 eV (for Mg, acceptor activation energy).", "Measured on AlN (P63mc): defect level above the valence band 510 meV (for Mg, acceptor, approximate value, optical and electrical measurements).", "Measured on AlN (phase not stated): defect level above the valence band 0.5 eV (for Mg, 10 K, acceptor, approximate, photoluminescence).", "Measured on AlN (wurtzite, P63mc): defect level above the valence band 510 meV (for Mg, acceptor activation energy).", "Measured on AlN (P63mc): defect level above the valence band 630 meV (for Mg, acceptor)."], "ground_state": {"method": "r²SCAN", "program": "our DFT code", "energy_above_hull_meV_per_atom": 33, "magnetic_order": "none"}, "notes_on_the_results": {"notes": ["Aligned by the mean electrostatic potential, HSE06's valence-band top lies 0.66 eV below r²SCAN's, and its conduction-band bottom 0.04 eV above r²SCAN's, whose gap is 4.51 eV with the supercell's settings. Unless it is said below, a deep level stays put while those edges move, so its depth changes by that edge's shift.", "At the level (0/−1) the hole is localised on a single N (one with 3 Al and 1 Mg neighbours). Its energy is taken from the orbital that it empties, in the distorted cell with that orbital filled, since r²SCAN would spread it out, and moves with the valence-band top from r²SCAN to HSE06. It isn't known whether the defect can turn positive, since no starting structure put a second hole into the first one's distortion.", "At a charge of −1, it has 4 N at 1.99 to 2.07 Å, where Al had 4 N at 1.86 to 1.91 Å. At a charge of 0 the defect has the localised hole. 61% of its orbital is on one N, with 8% on another N nearby. The first N's 3 bonds to Al, of 1.83 to 1.88 Å, lengthen by 0.06 Å, and its bond to Mg, of 2.07 Å, lengthens by 0.18 Å.", "At a charge of 0 the defect can capture an electron from the conduction-band bottom, which frees 4.08 eV. The atoms then move, by 1.1 amu^½ Å in mass-weighted distance, and give 0.72 eV to phonons, so the emission peaks at 3.36 eV. Of that relaxation, 0.23 eV is the correction for the cell's size, mostly for the ions' polarisation beyond it. The motion and its forces are only those within the cell. By the forces that set off that motion, the phonons' mean energy is 76 meV, and so the Huang–Rhys factor is 9.5. That makes the band 0.55 eV wide at half its height in the cold, and 0.58 eV at 300 K. The two states' parabolas cross 3.9 eV up, which is the classical barrier to capture without light. Any error in HSE06's gap passes into these energies. Stiff modes rule the phonons' mean energy, so the Huang–Rhys factor is a lower bound. In our tests in GaN, this method's emission peaks were 0.15 to 0.9 eV too low.", "N₂ is taken as no richer than at 1000 K and 1 bar, and all else is at 0 K. With the Fermi level less than 1.92 eV below the conduction-band bottom its energy is below zero, so it would form until it had pushed the Fermi level back.", "Only the nearest neighbours are listed, so longer bonds may be left out. HSE06 often makes so wide a gap too narrow, by a few tenths of an eV or, in the widest, by over 2 eV, so levels may lie further from one edge or both than is given, and one just inside the true gap may be missed. The edges' error also passes into the formation energies of charged states, and of those with a shallow or localised carrier.", "The remaining notes are on the crystal's structure and ground state.", "The crystal lies 33 meV per atom above another structure of this formula, a measured one (COD 9008860) in space group P6_3mc."]}, "run_times": {"this_property": ["Our DFT code, r²SCAN single point (8 atoms, 90 k-points): 4 s on 4 vCPUs (AMD EPYC).", "Our DFT code, HSE06 single point with band energies (8 atoms, 54 k-points, bands at 1 k-point): 7 s on 16 vCPUs (AMD EPYC).", "Our DFT code, r²SCAN single point with band energies (8 atoms, 250 k-points, bands at 4 k-points): 5 s on 4 vCPUs (AMD EPYC).", "Our DFT code, r²SCAN DFPT Γ-point phonons, permittivity and Born charges with their ground state (8 atoms, 90 k-points, further k-points of its own for the field's response): 16 s on 4 vCPUs (AMD EPYC).", "pydefect, finite-size charge corrections, 13 runs: 1 to 3 s each on 4 vCPUs (AMD EPYC), summing to 27 s.", "Its runs, timed or not, include those on the perfect crystal, and any on an element, but not those behind its hull of competing phases."]}}